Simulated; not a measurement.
{"formula": "Li3Ca2NbO6", "space_group": "C2/m", "property": "band gap", "method": {"name": "HSE06, without phonons or spin–orbit coupling, but for the values that name the coupling", "program": "dft"}, "notes": ["Coordinates of k are in the reciprocal axes of the conventional cell."], "values": {"band_gap_eV": 5.43, "gap_type": "indirect", "valence_top_at": "Γ", "conduction_bottom_at": "zone-boundary point k = (0.5, 0.5, −0.5)", "least_direct_gap_eV": 5.59, "least_direct_gap_at": "zone-boundary point k = (0.5, 0.5, −0.5)", "band_gap_with_spin_orbit_eV": 5.41}, "structure": {"cell": {"a": 5.555, "b": 10.004, "c": 5.196, "beta": 108.54}, "sites": [["Li", "2a", 0, 0, 0], ["Li", "4g", 0, 0.3711, 0], ["Ca", "4h", 0, 0.1699, 0.5], ["Nb", "2d", 0, 0.5, 0.5], ["O", "4i", 0.2709, 0, 0.7323], ["O", "8j", 0.2134, 0.3574, 0.7347]], "relaxed_in": "r²SCAN", "starting_structure": "a calculated one from the Alexandria database"}, "ground_state": {"method": "r²SCAN", "program": "dft", "energy_above_hull_meV_per_atom": 48, "band_gap_eV": 4.34, "magnetic_order": "none"}, "notes_on_the_results": {"notes": ["The gap with spin–orbit coupling is HSE06's, less the 0.02 eV that the coupling takes from the gap in r²SCAN on this structure."], "on_the_method": {"known_error": "In our tests on 35 oxides of early transition metals to which it gave over 4 eV, HSE06's gap was always wider than the measured one, mostly an edge of absorption, by 1.0 eV on average."}}, "run_times": {"this_property": ["HSE06 single point with band energies (12 atoms, 36 k-points, bands at 4 k-points): 9 s on 16 vCPUs (Intel Xeon).", "r²SCAN+SOC single point with band energies (12 atoms, 80 k-points, with a search for the band edges over many further k-points): 9 s on 16 vCPUs (Intel Xeon).", "Together these used 4.8 vCPU-minutes.", "Of these, the runs added for a study of the band edges with spin–orbit coupling (methods run: r²SCAN+SOC) used 2.4 vCPU-minutes.", "A calculation may also rest on runs that weren't added for it."]}}